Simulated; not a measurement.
{"formula": "Eu2SiN3", "space_group": "Cmce", "property": "surface energy and work function", "of": {"face": "(0 0 1)", "termination": "N, with Eu at 0.36 Å beneath it as cut"}, "method": {"name": "r²SCAN on a slab", "program": "dft", "known_error": "In our r²SCAN tests on four faces of Fe and Ni, work functions were 0.25 to 1.0 eV too low, and Fe's mean surface energy matched measurement; other magnets' are untested."}, "notes": ["Those differ slightly, which adds to the error of any difference between the runs, and can by itself fail a check.", "The slab was started in the crystal's magnetic order, and no other was tried at the face.", "Its f electrons can settle in other orbitals than the crystal's, which isn't checked directly. In our tests that moved a metal's surface energy by about 0.1 J/m², and made an oxide's far too high.", "The surface stress is rough: in our test on one face of a metal, it went from 0.8 to 1.9 N/m with the mesh and the thickness.", "The moments are sizes, for each element's outermost atoms, however deep those lie. Each is within a sphere whose radius is about 0.4 of its atom's shortest bond, so a change in that bond at the face changes the value by that alone.", "The cut breaks 20.9 Eu–Eu (3.47 to 3.84 Å), 20.9 Eu–N (2.47 to 2.55 Å) and 7.0 Eu–Si (3.00 Å) bonds per nm², for the two new faces together.", "The slab is bare and stoichiometric. A learned potential (PET-OMat) chose its cut and starting positions, from which r²SCAN relaxed it. A reconstruction may have been missed, and no other thickness was tried.", "The remaining notes are on the crystal's structure and ground state.", "r²SCAN can make the volume of a compound of divalent Eu 5% too small.", "r²SCAN can choose the wrong magnetic order in a metal."], "caution": "The crystal's structure or ground state is in some doubt; see the notes after the results.", "values": {"surface_energy_J_per_m2": 1.46, "work_function_eV": 3.4, "tensile_surface_stress_averaged_over_directions_N_per_m": 1.7, "outer_atoms_move_out_from_slab_middle_A": {"N": -0.15}, "moment_within_spheres_of_topmost_atoms_μB": {"Eu": 6.39}, "their_moment_within_spheres_in_the_crystal_μB": {"Eu": 6.34}}, "structure": {"cell": {"a": 5.419, "b": 10.607, "c": 11.642}, "sites": [["Eu", "8f", 0, 0.0516, 0.1439], ["Eu", "8f", 0, 0.1408, 0.5757], ["Si", "8f", 0, 0.2429, 0.3353], ["N", "8e", 0.25, 0.2801, 0.25], ["N", "8f", 0, 0.0808, 0.3665], ["N", "8f", 0, 0.1587, 0.9551]], "relaxed_in": "r²SCAN", "starting_structure": "a measured one from the Crystallography Open Database", "slab": {"atoms": 24, "thickness_A": 11.6, "surface_cell": {"a": 5.42, "b": 5.96, "gamma": 62.9}}}, "ground_state": {"method": "r²SCAN", "program": "dft", "energy_above_hull_meV_per_atom": 0, "magnetic_order": "ferromagnetic"}, "notes_on_the_results": {"notes": ["The remaining notes are on the crystal's structure and ground state.", "Its Eu has a moment of about 6 μB, which marks it as trivalent, or nearly so. The real trivalent ion has no moment in its ground state, since its orbital moment, which is left out here, cancels its spin. r²SCAN also puts its one empty majority-spin 4f level at or just above the Fermi level, which closes any real gap or makes it far too narrow.", "r²SCAN puts europium's filled 4f states too high, which often closes a gap, and then makes its magnetic order unreliable. In that functional the crystal's electrons nearly fill whole bands, so the real one may well be a semiconductor."]}, "run_times": {"this_property": ["The learned potential PET-OMat, first guess at the structure, which DFT may not use (24 atoms): 10 s on 4 vCPUs (Intel Xeon).", "The learned potential PET-OMat, screening and relaxations of candidate slabs, 4 runs: from 65 s (at most 96 atoms, 1 face) to 9.7 min (at most 96 atoms, 13 faces) on 16 vCPUs (AMD EPYC), summing to 15 min.", "r²SCAN relaxation in a fixed cell, 2 runs (spin-polarised, cell with vacuum): 3.9 min (24 atoms, 49 k-points, 5 steps) and 17 min (48 atoms, 28 k-points, 6 steps) on 16 vCPUs (AMD EPYC).", "r²SCAN single point (48 atoms, 50 k-points, spin-polarised, cell with vacuum): 11 min on 16 vCPUs (AMD EPYC).", "r²SCAN single point, 2 runs (24 atoms, spin-polarised): 18 s (100 k-points, cell with vacuum) and 31 s (600 k-points) on one H100 GPU.", "r²SCAN single point (24 atoms, 650 k-points, spin-polarised): 7 s on one H100 GPU.", "r²SCAN single point (72 atoms, 50 k-points, spin-polarised, cell with vacuum): 5.7 min on 32 vCPUs (Intel Xeon).", "r²SCAN single point (24 atoms, 700 k-points, spin-polarised): 4.8 min on 16 vCPUs (AMD EPYC).", "r²SCAN relaxation in a fixed cell (72 atoms, 21 k-points, spin-polarised, cell with vacuum, 9 steps): 11 min on 16 vCPUs (AMD EPYC).", "Together these used 20 vCPU-hours and 56 s of an H100.", "These runs were for 3 cuts of its faces together."]}}